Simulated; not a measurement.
{"formula": "ScPdSb", "space_group": "F-43m", "property": "point defect", "of": {"defect": "Sb vacancy"}, "method": {"name": "DD-RSH-CAM supercell at one k-point, with the atoms held where r²SCAN left them after a search in PBEsol, and corrected for its size", "program": "VASP 6.6.1, with our DFT code for the band gap and the permittivities, our DFT code for the step to the valence-band top, and pydefect 0.10.1 for the correction", "known_error": "This sort of defect wasn't checked systematically, but donors' levels deeper than 0.1 eV were 0.4 eV from measured ones on average, and anion vacancies' 0.2 eV. Any check of this hybrid's levels against measurement, here or in the notes, used r²SCAN's step from the supercell's highest filled level to the valence-band top. None was repeated with the hybrid's own step, which is used here. That step is calculated in our DFT code, and is taken to be the same in VASP."}, "notes": ["This method has missed carriers that trap themselves on low-spin Co in its oxides, so it may miss one on Pd here, and a level near a band edge may in truth be deeper.", "Each charge's spin was chosen at a k-point that splits degenerate levels, and in PBEsol unless another came close there, so a higher one may be the true one."], "caution": "Some of these results are doubtful; see the notes after them.", "structure": {"cell": {"a": 6.342}, "sites": [["Sc", "4a", 0, 0, 0], ["Pd", "4c", 0.25, 0.25, 0.25], ["Sb", "4b", 0.5, 0.5, 0.5]], "relaxed_in": "r²SCAN", "starting_structure": "a calculated one from the Materials Project"}, "values": {"host_band_gap_eV": 0.31, "stable_charges": [1, 0], "further_charges_may_be_stable": true, "transition_levels": [{"charges": "+1/0", "above_valence_band_eV": null, "below_conduction_band_eV": null}]}, "ground_state": {"method": "r²SCAN", "program": "our DFT code", "energy_above_hull_meV_per_atom": 0, "magnetic_order": "none"}, "notes_on_the_results": {"notes": ["Charges from +3 to −3 were calculated, in a supercell of 48 atoms whose images lie 11.0 Å apart. There, at one mean-value k-point, away from Γ, VASP relaxed 17 defect structures with PBEsol, and then, with r²SCAN, the best at each charge that the defect held. A relaxation stops, often at its first step in the second functional, once it is predicted to gain under 4 meV more in the first or 8 meV in the second, and that gain is counted. One that runs out of steps may have up to 50 meV left. The size correction (after Kumagai and Oba) uses a static permittivity of 19.4.", "VASP then ran DD-RSH-CAM on four of the defect's structures and on the perfect cell, with the atoms held. Those are the states that were stable in r²SCAN or might become so, and the hybrid hasn't tested any other charge. The valence-band top is the perfect cell's highest level, moved by DD-RSH-CAM's own step from its k-point to the true top, and the gap of 0.3 eV is DD-RSH-CAM's by our DFT code. These values leave out spin–orbit coupling, which narrows the ground state's gap by 0.06 eV. The step from the perfect cell's highest filled level to the valence-band top is 0.62 eV, by two DD-RSH-CAM runs in our DFT code on r²SCAN's structures: the perfect supercell at its one k-point, and the crystal's own cell on a k-mesh. Having only one k-point shifts that level, usually downwards through the exact exchange, and counting the step from it cancels that error. DD-RSH-CAM's share of exact exchange falls from 100% at short range to 6% at long range, which is the inverse of the crystal's electronic permittivity, and is half way between at 0.4 Å. Where a band edge is made of d levels whose shell isn't full, DD-RSH-CAM's gap can be far too wide: by 1 to 3 eV in the monoxides from MnO to NiO (Liu et al., 2020, J. Phys.: Condens. Matter 32, 015502). In our tests it is 0.7 eV too wide in TiO₂, whose shell is empty, and in LiCoO₂, whose cobalt has no moment, it is 6.5 eV where HSE06 gives 4.2.", "A carrier is widely spread in the hybrid. In so small a cell its exchange with itself and the size correction then make its level too deep, so that isn't settled.", "A charge of −1 isn't counted, since its last carriers are probably the band's own, which only so small a cell holds near the defect.", "As the Fermi level rises through the gap, the defect's charge seems to go from +1 to 0, then −1. (+1/0) isn't settled, and came out 0.15 eV above the valence-band top and 0.16 eV below the conduction-band bottom.", "Counting from the valence-band top, the study from r²SCAN's energies, in HSE06's gap of 0.5 eV, has (+1/0) at 0.11 eV. That puts (+1/0) 0.36 eV below HSE06's conduction-band bottom.", "At a charge of +1, its 4 nearest Pd (at first 2.75 Å away) move about 0.05 Å outwards, and its 6 nearest Sc (at first 3.17 Å away) move about 0.05 Å outwards. At a charge of 0, with one unpaired electron and 47% of the atoms' spin on four Sc, its 4 nearest Pd (at first 2.75 Å away) move about 0.05 Å outwards, and its 6 nearest Sc (at first 3.17 Å away) move by under 0.05 Å on average. At a charge of −1, with two unpaired electrons and 58% of the atoms' spin on five Sc, its 4 nearest Pd (at first 2.75 Å away) move about 0.05 Å outwards, and its 6 nearest Sc (at first 3.17 Å away) move about 0.05 Å inwards.", "In DD-RSH-CAM some of the charge is in a band at a charge of −3, so that state is left out.", "At a charge of 0 and −1 a carrier has a wide orbital, which in so small a cell gains up to 0.12 eV too much by exchange with itself, so it may be bound that much less.", "Separate calculations, on this crystal or similar ones, suggest that, at a charge of −3, the vacancy may have a lower structure than this search found, in which an atom of another element has left its own site for the empty one. So the values that this is estimated to change most aren't given, and others may be off by some tenths of an eV. The other values and notes are for the structures that were found, which may persist behind a barrier that wasn't calculated.", "The remaining notes are on the crystal's structure and ground state.", "Without spin–orbit coupling, a narrow gap in r²SCAN of a compound of Sb, Te, Hg or Tl can be too wide as well as too narrow."]}, "run_times": {"this_property": ["Our DFT code, r²SCAN DFPT permittivity and Born charges with their ground state (3 atoms, 7×7×7 k-mesh, further k-points of its own for the field's response): 20 s on 4 vCPUs (AMD EPYC).", "Our DFT code, RPA@r²SCAN dielectric matrix at one q-point with its ground state (3 atoms, 2×2×2 k-mesh, 572 empty bands, 150 eV screening cutoff): 6 s on 4 vCPUs (AMD EPYC).", "Our DFT code, DD-RSH-CAM single point (3 atoms, 6×6×6 k-mesh): 16 s on 16 vCPUs (AMD EPYC).", "Our DFT code, DD-RSH-CAM's screened stand-in single point with band energies (3 atoms, 6×6×6 k-mesh, bands at 1 k-point): 22 s on 16 vCPUs (AMD EPYC).", "Our DFT code, r²SCAN single point (3 atoms, 5×5×5 k-mesh): 5 s on 4 vCPUs (AMD EPYC).", "Our DFT code, HSE06 single point with band energies (3 atoms, 6×6×6 k-mesh, bands at 1 k-point): 17 s on 16 vCPUs (AMD EPYC).", "Our DFT code, r²SCAN single point with band energies (3 atoms, 7×7×7 k-mesh, bands at 4 k-points): 6 s on 4 vCPUs (AMD EPYC).", "Our DFT code, r²SCAN DFPT Γ-point phonons, permittivity and Born charges with their ground state (3 atoms, 7×7×7 k-mesh, further k-points of its own for the field's response): 25 s on 4 vCPUs (AMD EPYC).", "pydefect, finite-size charge corrections, 23 runs: 2 to 3 s each on 4 vCPUs, summing to 52 s.", "Our DFT code, DD-RSH-CAM single point of the perfect supercell for the step to the valence-band top (48 atoms, 1 k-point): 14 s on 16 vCPUs (Intel Xeon).", "Our DFT code, DD-RSH-CAM single point with band edges for the step to the valence-band top (3 atoms, 392 k-points): 8 s on 16 vCPUs (Intel Xeon).", "Its runs, timed or not, include those on the perfect crystal, and the semilocal search for the defect's structures."]}}